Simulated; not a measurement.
{"formula": "HfNiGa", "space_group": "P-62m", "property": "phonon-limited electrical resistivity", "method": {"name": "An attempt at harmonic phonons and their coupling to the electrons by linear response in PBEsol, with spin–orbit coupling", "program": "dft", "known_error": "In our tests on 16 heavy metals it gave 0.6 to 1.3 times the measured resistivities, and typically 0.85 times."}, "notes": ["The second relaxation has no spin–orbit coupling.", "It's in PBEsol since we don't run r²SCAN's linear response with spin–orbit coupling."], "structure": {"cell": {"a": 6.822, "c": 3.386}, "sites": [["Hf", "3f", 0.4018, 0, 0], ["Ni", "1a", 0, 0, 0], ["Ni", "2d", "1/3", "2/3", 0.5], ["Ga", "3g", 0.7396, 0, 0.5]], "relaxed_in": "r²SCAN", "starting_structure": "a calculated one from the Materials Project"}, "values": {"resistivity_300K_microohm_cm": null}, "ground_state": {"method": "r²SCAN", "program": "dft", "energy_above_hull_meV_per_atom": 0, "magnetic_order": "none"}, "notes_on_the_results": {"notes": ["No value is given. In PBEsol it has an imaginary harmonic phonon, of 6.4i meV at q = (0, 0, 0.5) in the reciprocal axes of the cell that is given. The crystal may distort, or be held by its atoms' own motion, or the functional may be wrong. In that phonon, Ni has 80% of the atoms' mean square displacement and Hf 20%. That displacement is 80% along c and 20% in the plane of a and b. Of the mean square motion between Ni and its nearest neighbours (Ga and Hf), 7% is along the bonds and the rest across them. For the linear response, the crystal was first relaxed again in PBEsol, where its volume is 1.4% smaller."]}, "run_times": {"this_property": ["PBEsol single point, 2 runs (9 atoms): 7 s (112 k-points) and 20 s (960 k-points) on 4 vCPUs (AMD EPYC).", "PBEsol relaxation (9 atoms, 396 k-points, 5 steps): 17 s on 4 vCPUs (AMD EPYC).", "PBEsol+SOC DFPT electron–phonon coupling with its ground state, Boltzmann resistivity and Eliashberg equations, stopped early after an imaginary phonon (9 atoms, 128 k-points, 16-point q-mesh): 9.8 min on 60 vCPUs (Intel Xeon).", "Together these used 9.9 vCPU-hours."]}}